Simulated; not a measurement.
{"formula": "Ba5Si", "space_group": "C2/m", "property": "magnetic ground state among collinear orders", "method": {"name": "r²SCAN", "program": "dft", "known_error": "On metals with no moment on V to Ni or in an f shell in our tests, it told rightly whether a magnet has a net moment or is an antiferromagnet in 4 of 7, gave moments to 7 of 18 that have no magnetic order, and made weak magnets' moments several times too large. Its competing phases and elements may have used any of our builds. Put on one zero, their energies agreed within 0.13 meV per atom in nine of ten, but about one magnetic run in fifty ended in another state."}, "notes": ["The moments are spins alone, and a site's is that within a sphere whose radius is about 0.4 of its atom's shortest bond.", "A label such as Ba1 counts that element's sites, in the structure's order."], "caution": "Some of these results are doubtful; see the notes after them.", "structure": {"cell": {"a": 15.51, "b": 4.335, "c": 11.121, "beta": 118.27}, "sites": [["Ba", "2a", 0, 0, 0], ["Ba", "4i", 0.3444, 0, 0.2521], ["Ba", "4i", 0.387, 0, 0.6104], ["Si", "2c", 0, 0, 0.5]], "relaxed_in": "r²SCAN", "starting_structure": "a calculated one from the Alexandria database"}, "values": {"magnetic_order": "antiferromagnetic", "kind_of_order_is_decided_in_this_method": true, "net_moment_μB_per_formula_unit": 0.0, "site_moments_μB": {"Ba1": [0.13, -0.13], "Ba2": [0.03, -0.03], "Ba3": [0.03, -0.03]}}, "ground_state": {"method": "r²SCAN", "program": "dft", "energy_above_hull_meV_per_atom": 70}, "notes_on_the_results": {"notes": ["By their coarse meshes of k-points, the list's energies can be several meV off.", "Spins are parallel out to 10.12 Å, and opposed in all of the Ba1–Ba1 pairs at 10.34 Å and in all at 11.12 Å. The spins form alternating (001) layers, 9.8 Å apart. DFT often gives a metal weak moments that the real one lacks, so this one's may not be real.", "This is the lowest state found from seven collinear starts. The list's distances and energies, per magnetic atom, are from rougher runs with fewer k-points, on the structure relaxed from parallel spins. With the two compared states relaxed and with the full k-points, this state lies 15.8 meV per magnetic atom below parallel spins. The order that is lowest in the list ends 8.4 meV per magnetic atom above this one. The list leaves out further states, from +21 up. The atoms that count as magnetic here are 1/5 of the Ba.", "This order ends lower than in the list, after a relaxation that strains the crystal by up to 2.8% and shifts atoms by up to 0.07 Å."]}}